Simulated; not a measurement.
{"formula": "Cu2SbF8", "space_group": "C2/m", "property": "plasma frequency and Fermi velocity", "method": {"name": "r²SCAN+U (U = 3 eV on Cu)", "program": "The DFT code and BoltzTraP2 26.3.1", "known_error": "In our tests on 28 metals, its plasma frequencies missed the measured ones by 13% in the median and were mostly too high, most of all in the magnets Fe and FeSn, at 1.7 and 2.6 times the measured."}, "notes": ["BoltzTraP2 interpolated the bands from 1099 irreducible k-points. The sums over the Fermi surface are at 300 K, without spin–orbit coupling. The plasma frequency is Drude's, unscreened. All electrons are taken to have one mean free path λ, which isn't calculated. Correlations that make electrons heavier are left out.", "These figures depend on the U, and this method can leave a real Mott insulator metallic.", "These are the figures of the magnetic order that is given, and can change much with that order.", "The remaining notes are on the crystal's structure and ground state.", "r²SCAN+U can choose the wrong magnetic order, or give one to a crystal that really has none."], "caution": "Some of these results are doubtful; see the notes after them.", "values": {"plasma_frequency_eV": 1.34, "rms_fermi_velocity_1e5_m_per_s": 2.41, "resistivity_times_mean_free_path_1e-16_ohm_m2": 66.2, "lowest_plasma_frequency_eV": 0.07, "highest_plasma_frequency_eV": 2.31, "resistivity_times_mean_free_path_along_best_axis_1e-16_ohm_m2": 22.2, "resistivity_times_mean_free_path_along_worst_axis_1e-16_ohm_m2": null, "spin_polarisation_of_current_percent": -100}, "structure": {"cell": {"a": 9.246, "b": 7.424, "c": 4.219, "beta": 90.34}, "sites": [["Cu", "4i", 0.3874, 0, 0.7466], ["Sb", "2a", 0, 0, 0], ["F", "4i", 0.1704, 0, 0.7426], ["F", "4i", 0.3998, 0, 0.2491], ["F", "8j", 0.089, 0.1833, 0.2428]], "relaxed_in": "r²SCAN+U (U = 3 eV on Cu)", "starting_structure": "a calculated one from the Alexandria database"}, "ground_state": {"method": "r²SCAN+U", "program": "dft", "energy_above_hull_meV_per_atom": 97, "magnetic_order": "ferromagnetic", "kind_of_order_is_decided_in_this_method": false}, "notes_on_the_results": {"notes": ["The plasma frequency is 2.31 eV along c, 0.17 along a and 0.07 along b, with a root mean square of 1.34.", "The resistivity times λ is 22.2 × 10⁻¹⁶ Ω m² along c, 4400 along a and 27000 along b, with a harmonic mean of 66.2. A product of over 999 isn't given as a value, since it is only rough, and the k-mesh's noise can make it far too low.", "The mean plasma frequency is 0.00 eV for the majority spin and 1.34 eV for the minority spin, which add in squares. In these sums the two spins have 0.00 and 0.16 states per eV and atom. With one relaxation time, the current's spin polarisation is 100%, in favour of the minority spin.", "A plasma frequency under 0.2 eV may be mostly the k-mesh's noise.", "Its free electrons move almost only along one direction. Such a metal often opens a gap by a Peierls distortion, which needs a larger cell or less symmetry than the relaxation allows.", "The remaining notes are on the crystal's structure and ground state.", "The magnetic order is undecided, since the lowest states are too close to rank with confidence.", "The ground state's Fermi level lies about 0.5 eV above a gap of about 1.3 eV, with 1 electron between them for every 11 atoms.", "The crystal comes out as a metal with its U, which suits insulators: a U favours moments, and an order of charges or orbitals that would open a gap can be missed."]}, "run_times": {"this_property": ["r²SCAN+U single point with band energies, 6 runs (11 atoms, 720 k-points, spin-polarised): from 19 s (bands at 152 k-points) to 42 s (bands at 320 k-points) on 16 vCPUs (AMD EPYC), summing to 3.2 min.", "BoltzTraP2, band interpolation and Boltzmann transport, 3 runs (11 atoms, 2 bands): from 2 s (152 irreducible k-points) to 7 s (1,099 irreducible k-points) on 4 vCPUs (AMD EPYC), summing to 12 s.", "Together these used 52 vCPU-minutes."]}}